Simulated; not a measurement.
{"formula": "Mg4In15Sn", "space_group": "P4/mmm", "property": "Bader charges", "method": {"name": "r²SCAN, with Bader's analysis of the density", "program": "our DFT code", "known_error": "In our tests on over 100 crystals, our DFT code's and VASP's mean charges of an element differed by 0.01 e in the median, and by about 0.3 e at most, in perchlorates, where our DFT code's match a calculation with all the electrons."}, "notes": ["Sites are numbered by element in the order of the structure's list, and are given only where an element's atoms differ by 0.05 e or more.", "A Bader charge is not an oxidation state: in a salt it's usually smaller, and in an alloy it also counts how the atoms share the space.", "Our own script averages the atoms' charges, and gives any maximum of the density on a bond between two like atoms of a non-metal or metalloid to those atoms.", "Electrons between the atoms, as in an electride, count as an atom's unless the density has a maximum there.", "The values leave out spin–orbit coupling."], "structure": {"cell": {"a": 4.593, "c": 23.488}, "sites": [["Mg", "2g", 0, 0, 0.2059], ["Mg", "2g", 0, 0, 0.4019], ["In", "1c", 0.5, 0.5, 0], ["In", "2e", 0, 0.5, 0.5], ["In", "2h", 0.5, 0.5, 0.2053], ["In", "2h", 0.5, 0.5, 0.4018], ["In", "4i", 0, 0.5, 0.1065], ["In", "4i", 0, 0.5, 0.3038], ["Sn", "1a", 0, 0, 0]], "relaxed_in": "r²SCAN", "starting_structure": "a calculated one from the Alexandria database"}, "values": {"mean_charges_e": {"Mg": 1.43, "In": -0.38, "Sn": -0.1}, "charges_of_unlike_sites_e": {"In1": 0.06, "In2": -0.48, "In3": -0.5, "In4": -0.49, "In5": -0.21, "In6": -0.48}, "mean_basin_volumes_Å3": {"Mg": 8.6, "In": 28.9, "Sn": 28.2}}, "ground_state": {"method": "r²SCAN", "program": "our DFT code", "energy_above_hull_meV_per_atom": 43, "magnetic_order": "none"}, "run_times": {"this_property": ["Our DFT code, r²SCAN single point with Bader charges (20 atoms, 400 k-points): 31 s on 16 vCPUs (AMD EPYC)."]}}